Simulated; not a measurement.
{"material": "amorphous SiO₂/largely crystalline HfO₂ with an oxide layer of 50% Li and 50% Sc", "family": "dipole layers between amorphous silica and largely crystalline hafnia", "design": {"dopant": "Sc", "codopant": "Li", "share": 50}, "added_cations_1e14_per_cm2": {"Li": 3.63, "Sc": 3.63}, "method": "Learned potentials made this structure. NEP89 quenched the two films, and PET-MAD relaxed them, and then, with every mass set to 25 u, melted the middle of the stack at 5000 K, held it at 3200 K for 4.5 ps, cooled it to 1400 K in 9 ps and then to 100 K, and relaxed it. r²SCAN at 500 eV (PAW, Γ point, dipole correction) then relaxed it for up to 12 steps, towards 0.12 eV/Å. Atoms tagged 0 stayed where the potentials put them, and those tagged 2 moved as one body. The undoped stacks' and crystalline oxides' values were calculated beforehand in the DFT code, with the same PAW files. A threshold shift is the vacuum step of a blank, which is the same stack with a layer of HfO₂, less this stack's.", "check_against_measurements": "This method missed its check: for six elements, differences between mean shifts were 0.32 V off, where 0.25 was allowed and predicting no change gives 0.44. That supports a large change's direction, and not its size. The other quantities are unchecked. No measured shift was compared for Li. Measured with Sc alone, in other stacks: −0.05 V for a whole film of its oxide, with fixed charge taken out (Adachi et al., ECS Transactions 11(4), 157, 2007).", "limits": "There is no silicon channel, gate metal or fixed charge, and the layer was put at the interface by hand. The potentials have no explicit long-range electrostatics. PET-MAD's energies favour large dipoles more than r²SCAN's do, so it probably exaggerates differences between layers. The slab's free faces can set its gap. The melt's height is fixed by an assumed volume for each oxide, which the added thickness mostly repeats.", "note": "This is one small glass. Its step scatters from glass to glass by 0.6 to 1.2 V, depending on the layer, so only the mean of many is a prediction. A state's shares are as the DFT code divides it among the atoms, and another division would give other shares.", "zero_of_the_shifts": "The blank only adds HfO₂ to HfO₂, which should shift nothing, yet its vacuum step lies 0.26 ± 0.05 V from that of the stack with no layer, for an unknown cause. So the zero of these shifts is unsure by about that much, and those from the blank were mostly more negative than the measured ones.", "threshold_shift_of_all_cells_V": {"mean": -0.654, "standard_error": 0.082, "cells": 128, "mean_from_the_stack_with_no_layer": -0.389}, "r2SCAN": {"vacuum_step_hafnia_less_silica_eV": -0.563, "slab_gap_eV": 3.957, "highest_filled_state_shares": {"O": 0.95, "Si": 0.01, "Hf": 0.03, "Sc": 0.02, "Li": 0.0}, "lowest_empty_state_shares": {"O": 0.42, "Si": 0.0, "Hf": 0.57, "Sc": 0.0, "Li": 0.0}, "threshold_shift_V": -0.435, "largest_force_left_eV_per_angstrom": 0.1, "dopants": {"Li": {"effective_coordination_number": 3.14, "oxygen_bond_angstrom": 1.986, "share_of_its_oxygens_on_Si": 0.92, "share_of_its_oxygens_on_Hf": 0.25}, "Sc": {"effective_coordination_number": 3.92, "oxygen_bond_angstrom": 1.998, "share_of_its_oxygens_on_Si": 0.6, "share_of_its_oxygens_on_Hf": 0.53}}, "Si_O_Si_bridges": 39, "oxygens_on_one_Si": 18, "O_O_bonds": 0}, "structure_from_the_learned_potentials": {"cell_angstrom": [10.5, 10.5, 28.0], "elements": "O O Si Si Si Si O Si O O O Si O O O O O O O O Si Si Si Si O O O O O O O Si O O O O O O Si O Si O O O Si Si Si Si O O Si Si Si O O O Si O O O O O O Si Si Si O O O O O O Hf O O O Hf O Hf O O Hf Hf O Hf O O O O Hf O Hf Hf O O O O O O O O O O O O O O O O Hf O O Hf Hf O Hf O O O O Hf Hf Hf O Hf Hf Hf Hf O O O O O O Hf O O O O Hf Hf O O Hf O Sc Sc O O Li Li Li O Sc O O O Li Sc O", "tags": "0100001111100111010100100100001000100110110110111110111110110001001100001121112222212221222111221122212121111112122221121212122112112221121121211111111111111111", "positions_angstrom": [[1.488, 1.186, 6.851], [3.933, 1.352, 10.156], [5.208, 3.607, 6.195], [2.001, 6.512, 8.416], [0.108, 1.765, 7.545], [2.524, 10.424, 6.625], [2.255, 5.793, 11.828], [7.309, 2.452, 10.44], [4.307, 5.984, 16.881], [1.865, 8.56, 11.898], [8.769, 2.854, 11.138], [10.142, 4.735, 7.845], [2.964, 9.984, 8.144], [1.906, 3.766, 13.471], [4.503, 9.385, 9.97], [6.046, 2.322, 11.445], [0.076, 7.246, 5.052], [10.43, 0.557, 14.233], [6.92, 10.474, 6.064], [6.815, 9.421, 10.782], [5.449, 0.636, 6.398], [6.545, 5.991, 6.337], [10.336, 3.726, 16.968], [3.738, 6.014, 6.06], [5.057, 3.62, 7.811], [6.891, 3.735, 9.527], [7.717, 6.801, 5.581], [5.443, 2.107, 5.718], [2.614, 6.814, 5.227], [1.752, 9.341, 5.693], [2.429, 7.21, 9.755], [5.653, 4.68, 8.875], [9.348, 0.839, 7.036], [1.266, 7.563, 7.42], [9.308, 9.305, 10.505], [9.539, 5.99, 7.025], [3.376, 6.123, 7.645], [7.163, 5.376, 12.469], [8.082, 6.404, 13.384], [9.103, 8.836, 6.166], [5.319, 9.13, 11.369], [0.084, 1.904, 9.19], [10.342, 3.314, 7.065], [8.316, 2.334, 14.403], [10.093, 3.114, 10.186], [9.23, 7.217, 5.981], [4.408, 2.126, 11.536], [8.861, 0.814, 14.526], [4.971, 5.426, 10.059], [9.435, 4.306, 9.253], [2.096, 4.183, 11.938], [4.172, 0.146, 9.023], [1.645, 7.183, 11.169], [0.839, 3.592, 11.08], [8.055, 6.944, 10.06], [0.076, 6.937, 10.808], [9.133, 7.697, 10.927], [7.96, 9.428, 8.261], [3.589, 3.598, 11.464], [7.743, 1.075, 9.714], [6.523, 4.466, 5.769], [3.907, 4.44, 5.632], [3.986, 0.092, 5.878], [7.966, 9.955, 9.817], [1.427, 7.761, 5.803], [8.323, 10.082, 6.834], [9.189, 5.506, 14.176], [5.276, 7.558, 11.648], [5.176, 6.732, 5.87], [1.083, 5.178, 8.456], [6.45, 5.825, 7.987], [5.37, 0.556, 8.017], [7.068, 2.277, 16.2], [3.235, 10.253, 16.486], [7.473, 4.245, 21.126], [5.187, 8.737, 15.133], [5.7, 5.85, 15.528], [2.491, 7.918, 18.503], [7.474, 8.026, 22.505], [0.478, 6.779, 20.924], [3.973, 4.251, 21.136], [5.724, 5.362, 21.41], [3.971, 8.029, 22.511], [7.186, 6.081, 17.301], [5.724, 0.118, 21.418], [0.473, 4.25, 21.136], [9.223, 1.48, 22.898], [5.105, 8.262, 18.746], [2.222, 1.485, 22.905], [3.973, 2.781, 22.529], [5.723, 1.482, 22.896], [9.406, 9.348, 17.469], [7.091, 7.523, 18.759], [6.175, 3.907, 15.361], [2.223, 9.177, 22.942], [2.223, 3.93, 22.949], [2.139, 5.523, 19.27], [9.395, 0.19, 19.193], [9.22, 3.925, 22.947], [0.476, 9.504, 21.126], [3.966, 1.532, 20.942], [5.923, 0.758, 15.528], [2.222, 6.735, 22.889], [2.329, 10.428, 14.119], [7.472, 1.527, 20.94], [8.693, 3.6, 17.025], [0.216, 5.323, 16.975], [0.324, 7.884, 17.261], [8.788, 7.612, 12.539], [7.104, 9.242, 15.342], [5.823, 5.586, 19.318], [3.961, 6.78, 20.925], [0.546, 1.208, 18.893], [0.475, 8.027, 22.51], [5.725, 9.173, 22.937], [2.223, 0.123, 21.423], [7.473, 9.5, 21.119], [0.546, 0.242, 17.114], [4.189, 1.841, 13.121], [3.972, 9.504, 21.126], [4.328, 10.444, 14.537], [0.473, 2.78, 22.53], [1.551, 1.1, 15.579], [9.224, 6.73, 22.877], [0.347, 6.553, 18.727], [9.223, 5.361, 21.409], [2.223, 5.367, 21.414], [3.496, 9.521, 18.24], [4.916, 9.996, 12.622], [5.726, 3.927, 22.948], [4.526, 5.351, 13.947], [2.3, 0.256, 19.293], [5.721, 6.733, 22.876], [0.475, 1.532, 20.943], [7.473, 2.778, 22.526], [9.064, 7.918, 18.961], [6.519, 2.803, 18.041], [9.222, 9.17, 22.935], [7.288, 9.044, 17.442], [7.464, 4.436, 18.543], [9.225, 0.117, 21.419], [8.476, 0.54, 16.158], [7.472, 6.774, 20.922], [3.876, 6.444, 18.747], [1.005, 7.609, 14.381], [0.887, 9.223, 13.447], [5.134, 5.727, 12.05], [9.206, 5.289, 19.293], [7.049, 7.081, 14.488], [6.265, 7.218, 9.695], [0.073, 3.903, 14.138], [7.698, 3.86, 13.657], [0.415, 2.904, 15.704], [3.741, 3.427, 14.31], [9.015, 8.473, 15.624], [3.182, 2.214, 15.648], [0.457, 3.042, 18.295], [8.066, 5.167, 10.39], [10.237, 6.878, 15.53], [7.927, 10.231, 13.778]]}, "structure_after_r2SCAN": {"cell_angstrom": [10.5, 10.5, 28.0], "elements": "O O Si Si Si Si O Si O O O Si O O O O O O O O Si Si Si Si O O O O O O O Si O O O O O O Si O Si O O O Si Si Si Si O O Si Si Si O O O Si O O O O O O Si Si Si O O O O O O Hf O O O Hf O Hf O O Hf Hf O Hf O O O O Hf O Hf Hf O O O O O O O O O O O O O O O O Hf O O Hf Hf O Hf O O O O Hf Hf Hf O Hf Hf Hf Hf O O O O O O Hf O O O O Hf Hf O O Hf O Sc Sc O O Li Li Li O Sc O O O Li Sc O", "tags": "0100001111100111010100100100001000100110110110111110111110110001001100001121112222212221222111221122212121111112122221121212122112112221121121211111111111111111", "positions_angstrom": [[1.488, 1.186, 6.851], [3.904, 1.349, 10.135], [5.208, 3.607, 6.195], [2.001, 6.512, 8.416], [0.108, 1.765, 7.545], [2.524, 10.424, 6.625], [2.197, 5.753, 11.837], [7.262, 2.417, 10.456], [4.045, 5.716, 16.829], [1.684, 8.5, 11.899], [8.73, 2.84, 11.127], [10.142, 4.735, 7.845], [2.964, 9.984, 8.144], [1.788, 3.681, 13.459], [4.487, 9.37, 9.953], [5.992, 2.285, 11.457], [0.076, 7.246, 5.052], [10.202, 0.379, 14.218], [6.92, 10.474, 6.064], [6.766, 9.397, 10.81], [5.449, 0.636, 6.398], [6.545, 5.991, 6.337], [10.08, 3.487, 16.926], [3.738, 6.014, 6.06], [5.057, 3.62, 7.811], [6.857, 3.706, 9.543], [7.717, 6.801, 5.581], [5.443, 2.107, 5.718], [2.614, 6.814, 5.227], [1.752, 9.341, 5.693], [2.369, 7.185, 9.783], [5.653, 4.68, 8.875], [9.348, 0.839, 7.036], [1.266, 7.563, 7.42], [9.237, 9.206, 10.539], [9.539, 5.99, 7.025], [3.376, 6.123, 7.645], [7.005, 5.239, 12.414], [7.914, 6.241, 13.355], [9.103, 8.836, 6.166], [5.261, 9.082, 11.367], [0.058, 1.887, 9.186], [10.342, 3.314, 7.065], [8.074, 2.132, 14.362], [10.049, 3.098, 10.168], [9.23, 7.217, 5.981], [4.348, 2.104, 11.532], [8.626, 0.615, 14.488], [4.92, 5.409, 10.034], [9.407, 4.296, 9.235], [2.027, 4.143, 11.949], [4.172, 0.146, 9.023], [1.538, 7.117, 11.171], [0.794, 3.578, 11.052], [7.96, 6.868, 10.043], [-0.021, 6.82, 10.8], [9.038, 7.594, 10.928], [7.96, 9.428, 8.261], [3.527, 3.579, 11.462], [7.705, 1.032, 9.746], [6.523, 4.466, 5.769], [3.907, 4.44, 5.632], [3.986, 0.092, 5.878], [7.923, 9.904, 9.835], [1.427, 7.761, 5.803], [8.323, 10.082, 6.834], [8.995, 5.327, 14.157], [5.232, 7.504, 11.618], [5.176, 6.732, 5.87], [1.083, 5.178, 8.456], [6.45, 5.825, 7.987], [5.37, 0.556, 8.017], [6.826, 2.052, 16.153], [2.99, 10.031, 16.489], [7.165, 3.954, 21.079], [4.943, 8.519, 15.067], [5.488, 5.671, 15.524], [2.239, 7.658, 18.452], [7.166, 7.735, 22.458], [0.171, 6.488, 20.877], [3.666, 3.96, 21.089], [5.416, 5.071, 21.362], [3.664, 7.738, 22.464], [6.916, 5.82, 17.249], [5.416, -0.173, 21.371], [0.166, 3.959, 21.088], [8.915, 1.189, 22.851], [4.844, 8.013, 18.715], [1.915, 1.194, 22.858], [3.665, 2.49, 22.482], [5.416, 1.191, 22.848], [9.144, 9.1, 17.43], [6.811, 7.267, 18.72], [5.931, 3.706, 15.312], [1.916, 8.886, 22.895], [1.916, 3.639, 22.902], [1.85, 5.26, 19.22], [9.105, -0.073, 19.142], [8.912, 3.634, 22.9], [0.168, 9.213, 21.078], [3.658, 1.241, 20.895], [5.702, 0.533, 15.483], [1.914, 6.444, 22.842], [2.104, 10.268, 14.091], [7.164, 1.236, 20.893], [8.438, 3.342, 16.995], [-0.066, 5.089, 16.948], [0.073, 7.653, 17.259], [8.666, 7.447, 12.534], [6.88, 9.015, 15.274], [5.532, 5.322, 19.263], [3.654, 6.489, 20.878], [0.253, 0.95, 18.851], [0.168, 7.736, 22.463], [5.418, 8.882, 22.89], [1.916, -0.168, 21.376], [7.166, 9.209, 21.072], [0.275, 0.005, 17.066], [4.051, 1.755, 13.082], [3.664, 9.214, 21.079], [4.096, 10.244, 14.525], [0.166, 2.489, 22.483], [1.324, 0.897, 15.568], [8.917, 6.439, 22.83], [0.057, 6.29, 18.694], [8.916, 5.07, 21.362], [1.915, 5.076, 21.367], [3.227, 9.273, 18.231], [4.785, 9.906, 12.621], [5.419, 3.636, 22.901], [4.363, 5.213, 13.906], [1.982, -0.036, 19.259], [5.414, 6.442, 22.829], [0.167, 1.241, 20.896], [7.166, 2.487, 22.479], [8.776, 7.655, 18.919], [6.232, 2.548, 17.979], [8.914, 8.88, 22.888], [7.035, 8.758, 17.358], [7.173, 4.17, 18.502], [8.917, -0.174, 21.372], [8.227, 0.322, 16.112], [7.164, 6.483, 20.875], [3.589, 6.174, 18.697], [0.842, 7.426, 14.351], [0.647, 9.055, 13.45], [4.962, 5.672, 12.044], [8.908, 5.014, 19.247], [6.849, 6.896, 14.444], [6.159, 7.162, 9.765], [-0.128, 3.709, 14.066], [7.423, 3.695, 13.693], [0.194, 2.713, 15.649], [3.601, 3.275, 14.343], [8.827, 8.271, 15.55], [2.984, 1.972, 15.587], [0.209, 2.785, 18.241], [8.001, 5.094, 10.46], [10.072, 6.688, 15.498], [7.719, 10.019, 13.73]]}, "run_times": ["melt and quench of 2 cells with the learned potential PET-MAD, 64 runs (160 atoms): 2,253 to 5,041 s each on 4 vCPUs (AMD EPYC, Intel Xeon).", "r²SCAN relaxation, 128 runs (160 atoms): 98 to 742 s each on 16 vCPUs (AMD EPYC, Intel Xeon).", "HSE06 single point, 4 runs (160 atoms): 437 to 565 s each on 16 vCPUs (AMD EPYC)."]}